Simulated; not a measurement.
{"formula": "Ca4Pt4Si3", "space_group": "C2/c", "property": "relaxed structure and formation energy", "method": {"name": "r²SCAN", "program": "our DFT code", "known_error": "On alloys and other crystals with few anions or none in our tests, it missed measured formation enthalpies by 0.05 eV per atom and volumes by 1.5% on average. Its competing phases and elements may have used any of our builds. Put on one zero, their energies agreed within 0.13 meV per atom in nine of ten, but about one magnetic run in fifty ended in another state."}, "notes": ["A learned potential took the relaxation's first steps, and DFT finished it. No distortion of lower symmetry was looked for, except any that an order of spins or orbitals brings, so the crystal may be unstable against one.", "The values with spin–orbit coupling rest on a further run, with no atom moved. All the others leave it out. In our tests on six compounds, our DFT code and VASP differed by 0.01 eV per atom on average in the coupling's effect on the formation energy.", "The hull is built from a list of measured and predicted phases of these elements, in the same method. Most of those were relaxed by a learned potential and then loosely by DFT, which in a few left the potential's cell as it was.", "In our tests the cohesive energies of 22 transition metals missed by 0.4 eV per atom on average, and a compound carries its elements' errors in proportion.", "The states at the Fermi level are averaged over about 0.1 eV.", "A label such as Ca1 counts that element's sites, in the structure's order.", "The formation energy is relative to fcc Ca, fcc Pt and diamond Si.", "Our list of phases has no other structure of this formula, so none was compared."], "values": {"formation_energy_eV_per_atom": -1.095, "energy_above_hull_meV_per_atom": 0, "cohesive_energy_eV_per_atom": 5.19, "band_gap_eV": 0.0, "states_at_fermi_level_per_eV_per_atom": 0.25, "unenhanced_sommerfeld_coefficient_mJ_per_K2_per_mol_of_atoms": 0.59, "density_g_per_cm3": 7.83, "volume_Å3_per_atom": 19.77, "magnetic_order": "none", "formation_energy_with_spin_orbit_eV_per_atom": -1.075, "band_gap_with_spin_orbit_eV": 0.0, "states_at_fermi_level_with_spin_orbit_per_eV_per_atom": 0.24, "dimensions_of_bonding": 3, "is_polar": false, "nearest_neighbours_Å": {"Pt–Si": 2.41, "Ca–Pt": 2.91}, "neighbours": {"Ca1": "5 Pt at 2.91 to 3.14 Å, 5 Si at 2.99 to 3.53 Å and 5 Ca at 3.37 to 3.72 Å", "Ca2": "7 Pt at 2.92 to 3.40 Å, 5 Si at 2.99 to 3.54 Å and 4 Ca at 3.45 to 3.72 Å [1 more Si at 4.20 Å]", "Pt1": "3 Si (1 at 2.46 and 2 at 2.54 Å), 6 Ca at 2.91 to 3.14 Å and 1 Pt at 2.96 Å", "Pt2": "3 Si (1 at 2.41, 1 at 2.44 and 1 at 2.47 Å), 6 Ca at 2.92 to 3.40 Å and 1 Pt at 2.94 Å", "Si1": "4 Pt (2 at 2.46 and 2 at 2.54 Å) and 8 Ca at 3.13 to 3.53 Å", "Si2": "4 Pt at 2.41 to 2.54 Å and 5 Ca at 2.99 to 3.21 Å [1 more Ca at 3.54 Å]"}, "shortest_distances_of_other_pairs_Å": {"Si–Si": 3.94}, "lowest_mixture_of_other_formulas": [{"formula": "Ca3Pt3Si2", "space_group": "Pnma", "share_of_atoms": 0.727, "formation_energy_eV_per_atom": -1.094, "structure_is_from": "Alexandria"}, {"formula": "CaPtSi", "space_group": "P2_13", "share_of_atoms": 0.273, "formation_energy_eV_per_atom": -1.071, "structure_is_from": "the Materials Project"}], "energy_above_that_mixture_meV_per_atom": -7}, "structure": {"cell": {"a": 20.653, "b": 5.743, "c": 7.787, "beta": 109.68}, "sites": [["Ca", "8f", 0.068, 0.1332, 0.1763], ["Ca", "8f", 0.17, 0.3776, 0.9129], ["Pt", "8f", 0.0618, 0.3537, 0.5318], ["Pt", "8f", 0.2185, 0.1345, 0.3232], ["Si", "4e", 0, 0.5927, 0.25], ["Si", "8f", 0.1735, 0.1383, 0.5756]], "relaxed_in": "r²SCAN", "before_relaxation": {"source": "a guess, made by putting other elements into another crystal's structure, and relaxing or resizing it with learned potentials", "space_group": "C2/c", "cell": {"a": 20.73, "b": 5.708, "c": 7.794, "beta": 109.3}, "sites": [["Ca", "8f", 0.0686, 0.1318, 0.1792], ["Ca", "8f", 0.1694, 0.3737, 0.9122], ["Pt", "8f", 0.0614, 0.3597, 0.5279], ["Pt", "8f", 0.2198, 0.1337, 0.3269], ["Si", "4e", 0, 0.5996, 0.25], ["Si", "8f", 0.1732, 0.1373, 0.5765]]}}, "notes_on_the_results": {"notes": ["The relaxed crystal is itself among the listed phases, one built by analogy with a form of Ca₄Pd₄Si₃.", "No lower state came from starting with parallel spins."]}, "run_times": {"relaxation_and_ground_state": ["The learned potential PET-MAD, first guess at the structure, which DFT may not use (22 atoms): 11 s on 4 vCPUs (AMD EPYC).", "Our DFT code, r²SCAN single point (22 atoms, 24 k-points, spin-polarised): 37 s on 4 vCPUs (AMD EPYC).", "Our DFT code, r²SCAN single point, 4 runs (22 atoms): from 9 s (72 k-points, light settings) to 36 s (200 k-points) on 16 vCPUs, summing to 90 s.", "Our DFT code, r²SCAN relaxation (22 atoms, 96 k-points, 6 steps): 21 s on 16 vCPUs (AMD EPYC).", "Our DFT code, r²SCAN single point with band energies (22 atoms, 135 k-points, bands at 180 k-points): 23 s on 16 vCPUs (AMD EPYC).", "Our DFT code, r²SCAN single point with density of states (22 atoms, 48 k-points, 384-point k-mesh for the density of states): 21 s on 16 vCPUs (AMD EPYC).", "Our DFT code, r²SCAN+SOC single point with density of states (22 atoms, 48 k-points, 384-point k-mesh for the density of states): 81 s on 16 vCPUs (AMD EPYC).", "Together these used 66 vCPU-minutes."]}}